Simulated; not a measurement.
{"formula": "C10H11N3O", "space_group": "Cc", "property": "band gap", "method": {"name": "HSE06, without phonons or spin–orbit coupling, but for the values that name the coupling", "program": "dft", "known_error": ""}, "caution": "The crystal's structure or ground state is in some doubt; see the notes after the results.", "structure": {"cell": {"a": 8.799, "b": 12.635, "c": 8.866, "beta": 109.35}, "sites": [["C", "4a", 0, 0.0027, 0], ["C", "4a", 0.0105, 0.4071, 0.3796], ["C", "4a", 0.0986, 0.3822, 0.531], ["C", "4a", 0.1037, 0.0965, 0.067], ["C", "4a", 0.1395, 0.1736, 0.9715], ["C", "4a", 0.1714, 0.106, 0.2323], ["C", "4a", 0.2005, 0.4602, 0.6328], ["C", "4a", 0.2361, 0.2583, 0.0454], ["C", "4a", 0.262, 0.1951, 0.2948], ["C", "4a", 0.4115, 0.1675, 0.7577], ["H", "4a", 0.0157, 0.4884, 0.3408], ["H", "4a", 0.0986, 0.3023, 0.5766], ["H", "4a", 0.0957, 0.1681, 0.8423], ["H", "4a", 0.1503, 0.0456, 0.3094], ["H", "4a", 0.1988, 0.4605, 0.083], ["H", "4a", 0.2701, 0.3184, 0.9749], ["H", "4a", 0.31, 0.2074, 0.4231], ["H", "4a", 0.2888, 0.1374, 0.7017], ["H", "4a", 0.3731, 0.4062, 0.3005], ["H", "4a", 0.4069, 0.2464, 0.8059], ["H", "4a", 0.4637, 0.1746, 0.6615], ["O", "4a", 0.0167, 0.0815, 0.5733], ["N", "4a", 0.2934, 0.2709, 0.2041], ["N", "4a", 0.2951, 0.4378, 0.7751], ["N", "4a", 0.3895, 0.4806, 0.3534]], "relaxed_in": "r²SCAN+rVV10", "starting_structure": "a measured one from the Crystallography Open Database"}, "values": {"band_gap_eV": 3.37, "gap_type": "direct", "valence_top_at": "Γ", "conduction_bottom_at": "Γ", "least_direct_gap_eV": 3.37, "band_gap_with_spin_orbit_eV": 3.37}, "ground_state": {"method": "r²SCAN+rVV10", "program": "dft", "energy_above_hull_meV_per_atom": 244, "band_gap_eV": 2.59, "magnetic_order": "none"}, "notes_on_the_results": {"notes": ["Spin–orbit coupling doesn't change the gap in r²SCAN on this structure, and so is taken not to change HSE06's.", "The remaining notes are on the crystal's structure and ground state.", "Its volume ends 9% smaller and its cell's a ends 8% shorter than in the measured structure from which it began. The calculation leaves out thermal and zero-point expansion."]}, "run_times": {"this_property": ["HSE06 single point with band energies (50 atoms, 3×3×3 k-mesh, bands at 5 k-points): 56 s on 16 vCPUs (AMD EPYC).", "r²SCAN single point, 2 runs (50 atoms): 7 s (3×3×3 k-mesh) and 16 s (84 k-points) on 16 vCPUs (AMD EPYC).", "r²SCAN single point with band energies, 2 runs (50 atoms, 3×3×3 k-mesh): 10 s (bands at 13 k-points) and 25 s (bands at 76 k-points) on 16 vCPUs (AMD EPYC).", "r²SCAN+SOC single point with band energies (50 atoms, 3×3×3 k-mesh, with a search for the band edges over many further k-points): 57 s on 16 vCPUs (AMD EPYC).", "Together these used 46 vCPU-minutes.", "Of these, the runs added for a study of the band edges with spin–orbit coupling (methods run: r²SCAN, r²SCAN+SOC) used 31 vCPU-minutes.", "A calculation may also rest on runs that weren't added for it."]}}